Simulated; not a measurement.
{"formula": "CH4N4O2", "space_group": "Fdd2", "property": "band gap", "method": {"name": "HSE06, without phonons or spin–orbit coupling, but for the values that name the coupling", "program": "dft", "known_error": "In our tests on crystals of molecules or rare-gas atoms, HSE06's gap was 2 to 4.6 eV narrower than our G₀W₀'s and 3.8 narrower than one measured band gap, though 0.3 above one edge of absorption."}, "notes": ["HSE06's band edges were sought on its k-mesh, at points where the ground state's bands lie at or near their edges, and where its own levels pointed to a narrower gap. So a place that symmetry doesn't fix is usually taken from those bands, and is only rough.", "Coordinates of k are in the reciprocal axes of the conventional cell."], "structure": {"cell": {"a": 17.434, "b": 24.786, "c": 3.402}, "sites": [["C", "16b", 0.0502, 0.1326, 0], ["H", "16b", 0.0121, 0.3021, 0.6625], ["H", "16b", 0.0115, 0.0578, 0.1446], ["H", "16b", 0.0531, 0.3652, 0.7758], ["H", "16b", 0.0989, 0.0591, 0.8966], ["O", "16b", 0.0729, 0.2409, 0.9751], ["O", "16b", 0.0726, 0.4767, 0.8991], ["N", "16b", 0.0108, 0.3428, 0.6474], ["N", "16b", 0.053, 0.0791, 0.004], ["N", "16b", 0.1131, 0.1557, 0.8292], ["N", "16b", 0.1198, 0.209, 0.8197]], "relaxed_in": "r²SCAN+rVV10", "starting_structure": "a measured one from the Crystallography Open Database"}, "values": {"band_gap_eV": 4.44, "gap_type": "indirect", "valence_top_at": "Γ", "conduction_bottom_at": "near k = (0, 0, 0.49)", "least_direct_gap_eV": 4.73, "least_direct_gap_at": "Γ", "band_gap_with_spin_orbit_eV": 4.44}, "ground_state": {"method": "r²SCAN+rVV10", "program": "dft", "energy_above_hull_meV_per_atom": 365, "band_gap_eV": 3.4, "magnetic_order": "none"}, "notes_on_the_results": {"notes": ["Spin–orbit coupling doesn't change the gap in r²SCAN on this structure, and so is taken not to change HSE06's.", "The remaining notes are on the crystal's structure and ground state.", "Its volume ends 6% smaller than in the measured structure from which it began. The calculation leaves out thermal and zero-point expansion."]}, "run_times": {"this_property": ["HSE06 single point with band energies (44 atoms, 24 k-points, bands at 1 k-point): 18 s on 16 vCPUs (AMD EPYC).", "r²SCAN single point (44 atoms, 40 k-points): 34 s on 4 vCPUs (Intel Xeon).", "r²SCAN single point (44 atoms, 135 k-points): 12 s on 16 vCPUs (AMD EPYC).", "r²SCAN single point with band energies, 2 runs (44 atoms, 40 k-points): 14 s (bands at 10 k-points) and 25 s (bands at 45 k-points) on 16 vCPUs (Intel Xeon).", "r²SCAN+SOC single point with band energies (44 atoms, 40 k-points, with a search for the band edges over many further k-points): 2.1 min on 16 vCPUs (Intel Xeon).", "Together these used 55 vCPU-minutes.", "Of these, the runs added for a study of the band edges with spin–orbit coupling (methods run: r²SCAN, r²SCAN+SOC) used 50 vCPU-minutes.", "A calculation may also rest on runs that weren't added for it."]}}